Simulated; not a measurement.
{"material": "amorphous Hf₀.₈La₀.₂O₁.₉ on GaN", "family": "amorphous insulators on GaN and silicon carbide", "design": {"channel": "GaN", "host": "Hf", "guest": "La", "share": 0.2, "nitrogen": 0}, "what": "one cell of amorphous Hf₀.₈La₀.₂O₁.₉", "formula": "Hf24La6O57", "method": "Quenched from the melt with the learned potential PET-MAD, which also gave the vibrations, and relaxed with its cell in r²SCAN (our DFT code). The gap with vibrations is from one snapshot, so its difference from the gap at rest is noisy. A gap is at Γ. It passes over one filled level for every 20 anions, and up to as many empty ones that are spread over fewer than ten atoms. The optical permittivity is from r²SCAN in VASP.", "check_against_measurements": {"summary": "Barriers for holes were compared with 18 photoemission values from three groups, mostly of simple oxides on GaN. A change of insulator within one group's values was 0.63 eV off, against 1.03 eV for predicting no change, but among the metal oxides alone it was hardly better than predicting no change. Barriers for electrons failed the same check (1.6 eV off, no better than no change), and oxynitrides, the interface's own dipole and the other properties are unchecked.", "properties": {"barrier for holes": {"bar": "missed, with an error in a change of 0.63 eV, where 0.5 was allowed and predicting no change gives 1.03", "least_change_taken_as_resolved": "0.65 eV"}}, "failed": {"barrier for electrons": "an error in a change of 1.63 eV, against a bar of 0.50 and 1.60 for predicting no change"}}, "known_limit": "Against 12 measured cases on GaN and SiC, ten of this method's conduction edges were within about 0.8 eV, as often high as low. MgO's was about 3 eV too low, and that of an oxide of Al and Ti 1.5 eV too high. So a change in the barrier for electrons between insulators was no better than predicting none.", "caveats": ["By our own rule, a cell is partly crystallised if its cations' strongest Bragg peak is over half a perfect crystal's. Glassy ones have 0.15 to 0.4 of it, and some lie between.", "The hybrid's gaps of these glasses can miss those of real films by about 2 eV either way. Silica's is 9.9 eV against a measured 8.9 (Afanas'ev and Stesmans, 2000), and MgO's barriers on GaN are 2.3 eV for holes and 0.1 for electrons, against a measured 1.2 and 2.8 (Supardan and colleagues, 2019)."], "quench_ps": 13.8, "partly_crystallised": false, "density_g_cm3": 8.109, "optical_permittivity_zz": 3.904, "gap_ev": {"r2scan": 4.598, "hse06": 5.67, "dielectric_dependent_pbe0": 6.479, "dielectric_dependent_pbe0_with_vibrations": 6.338}, "cations": {"Hf": {"anions_around": 6.208, "median_bond_angstrom": 2.09}, "La": {"anions_around": 7.333, "median_bond_angstrom": 2.524}}, "largest_force_left_ev_angstrom": 0.037, "structure_from_learned_potential": {"lattice_angstrom": [[10.697, 0.0, 0.0], [0.0, 10.697, 0.0], [0.0, 0.0, 10.697]], "sites_fractional": [["O", 0.4965, 0.3355, 0.9525], ["Hf", 0.1844, 0.3889, 0.3715], ["O", 0.1561, 0.2102, 0.7446], ["O", 0.1707, 0.5793, 0.7808], ["Hf", 0.6259, 0.386, 0.8075], ["O", 0.6744, 0.9247, 0.4945], ["O", 0.6784, 0.6712, 0.6058], ["O", 0.5881, 0.0495, 0.1986], ["Hf", 0.7231, 0.9162, 0.1475], ["O", 0.3484, 0.5986, 0.0346], ["Hf", 0.5171, 0.8999, 0.8644], ["Hf", 0.1579, 0.1087, 0.415], ["O", 0.0417, 0.2706, 0.3814], ["O", 0.5789, 0.2215, 0.7091], ["La", 0.9806, 0.6867, 0.2942], ["Hf", 0.6158, 0.0641, 0.6159], ["O", 0.1252, 0.4122, 0.5858], ["Hf", 0.1363, 0.5982, 0.5954], ["O", 0.3992, 0.8386, 0.0046], ["O", 0.7356, 0.4221, 0.6569], ["O", 0.944, 0.449, 0.7607], ["O", 0.156, 0.8623, 0.1095], ["Hf", 0.1421, 0.235, 0.0699], ["O", 0.9014, 0.1721, 0.7545], ["O", 0.357, 0.5497, 0.5591], ["La", 0.3623, 0.1952, 0.8241], ["Hf", 0.6507, 0.7479, 0.4333], ["O", 0.6384, 0.7718, 0.2361], ["O", 0.6735, 0.9397, 0.7625], ["O", 0.6903, 0.3366, 0.415], ["O", 0.4675, 0.7639, 0.5143], ["Hf", 0.8307, 0.8857, 0.8505], ["Hf", 0.8776, 0.9564, 0.4803], ["O", 0.8764, 0.7122, 0.8434], ["Hf", 0.5051, 0.6201, 0.6766], ["O", 0.7824, 0.1264, 0.5147], ["O", 0.9757, 0.142, 0.1016], ["Hf", 0.1135, 0.3923, 0.802], ["O", 0.4274, 0.2372, 0.1525], ["O", 0.6941, 0.2788, 0.1921], ["O", 0.2431, 0.1039, 0.9879], ["O", 0.2506, 0.3593, 0.946], ["O", 0.7274, 0.2862, 0.9393], ["Hf", 0.8785, 0.1792, 0.9377], ["O", 0.493, 0.0638, 0.9516], ["O", 0.5729, 0.5704, 0.3932], ["O", 0.6394, 0.8162, 0.9909], ["O", 0.7526, 0.0408, 0.9987], ["La", 0.4791, 0.3517, 0.5049], ["O", 0.4666, 0.4345, 0.7159], ["Hf", 0.499, 0.6994, 0.1055], ["Hf", 0.3279, 0.8815, 0.6], ["O", 0.1565, 0.5766, 0.3846], ["O", 0.9796, 0.9907, 0.9018], ["O", 0.9551, 0.6247, 0.5756], ["O", 0.3929, 0.7552, 0.2471], ["O", 0.1937, 0.3768, 0.1808], ["O", 0.0158, 0.3134, 0.9501], ["Hf", 0.5903, 0.1978, 0.0547], ["Hf", 0.6834, 0.1543, 0.3417], ["O", 0.9067, 0.9166, 0.673], ["O", 0.0351, 0.9365, 0.3558], ["La", 0.3565, 0.0019, 0.1553], ["Hf", 0.8242, 0.5902, 0.7104], ["Hf", 0.3535, 0.6418, 0.3938], ["Hf", 0.0227, 0.9728, 0.1709], ["O", 0.8943, 0.8396, 0.1275], ["Hf", 0.3761, 0.4177, 0.0997], ["O", 0.366, 0.4664, 0.3106], ["O", 0.8388, 0.7801, 0.4134], ["O", 0.1749, 0.102, 0.2272], ["La", 0.9037, 0.3078, 0.5688], ["O", 0.8153, 0.0219, 0.2891], ["La", 0.2163, 0.7484, 0.9283], ["O", 0.2852, 0.2513, 0.447], ["O", 0.5547, 0.5161, 0.135], ["O", 0.2955, 0.9939, 0.462], ["O", 0.8405, 0.5382, 0.2661], ["Hf", 0.0542, 0.0451, 0.7322], ["Hf", 0.6796, 0.4608, 0.2717], ["O", 0.1977, 0.9173, 0.7376], ["O", 0.0272, 0.0801, 0.5476], ["O", 0.5372, 0.1388, 0.4585], ["O", 0.6355, 0.5761, 0.8193], ["O", 0.4161, 0.7589, 0.7669], ["O", 0.2219, 0.7503, 0.5178], ["O", 0.4499, 0.0006, 0.6983]]}, "structure_after_r2scan": {"lattice_angstrom": [[10.861, -0.015, 0.072], [-0.015, 10.767, -0.003], [0.072, -0.003, 10.558]], "sites_fractional": [["O", 0.4971, 0.3355, 0.9521], ["Hf", 0.1856, 0.3883, 0.3734], ["O", 0.1568, 0.2082, 0.743], ["O", 0.1707, 0.5773, 0.7835], ["Hf", 0.6263, 0.3867, 0.8065], ["O", 0.6707, 0.9264, 0.4958], ["O", 0.6802, 0.6668, 0.6027], ["O", 0.5879, 0.0504, 0.1976], ["Hf", 0.7243, 0.9177, 0.1487], ["O", 0.3537, 0.5975, 0.0346], ["Hf", 0.5189, 0.9013, 0.8647], ["Hf", 0.1548, 0.1083, 0.4126], ["O", 0.044, 0.2713, 0.3775], ["O", 0.5738, 0.2238, 0.7079], ["La", 0.977, 0.6855, 0.3095], ["Hf", 0.6133, 0.0656, 0.6174], ["O", 0.1281, 0.4119, 0.5836], ["Hf", 0.1384, 0.5972, 0.5959], ["O", 0.4043, 0.8401, 0.0084], ["O", 0.7435, 0.42, 0.6595], ["O", 0.9492, 0.454, 0.7592], ["O", 0.1575, 0.854, 0.1064], ["Hf", 0.143, 0.2333, 0.0703], ["O", 0.9068, 0.173, 0.7567], ["O", 0.3542, 0.5512, 0.5633], ["La", 0.3626, 0.1936, 0.8241], ["Hf", 0.6492, 0.7508, 0.4344], ["O", 0.6384, 0.7726, 0.236], ["O", 0.6741, 0.9446, 0.7631], ["O", 0.6755, 0.3378, 0.4166], ["O", 0.4686, 0.765, 0.5158], ["Hf", 0.8301, 0.8881, 0.8477], ["Hf", 0.8733, 0.9621, 0.4768], ["O", 0.8686, 0.7145, 0.8386], ["Hf", 0.5063, 0.6204, 0.6762], ["O", 0.7772, 0.1302, 0.517], ["O", 0.9789, 0.1389, 0.1012], ["Hf", 0.1138, 0.3902, 0.8023], ["O", 0.4297, 0.2384, 0.1552], ["O", 0.6925, 0.2809, 0.1908], ["O", 0.2444, 0.103, 0.9876], ["O", 0.252, 0.357, 0.9433], ["O", 0.7271, 0.2832, 0.9358], ["Hf", 0.8794, 0.181, 0.9405], ["O", 0.4948, 0.0649, 0.9519], ["O", 0.5648, 0.5733, 0.3946], ["O", 0.6398, 0.8182, 0.9905], ["O", 0.7565, 0.0394, 0.9982], ["La", 0.4714, 0.3481, 0.5057], ["O", 0.4714, 0.4363, 0.7131], ["Hf", 0.504, 0.6999, 0.1049], ["Hf", 0.3286, 0.8829, 0.5961], ["O", 0.1596, 0.5765, 0.3838], ["O", 0.9801, 0.9889, 0.9022], ["O", 0.9591, 0.6239, 0.5679], ["O", 0.3968, 0.7544, 0.2484], ["O", 0.1973, 0.3744, 0.18], ["O", 0.0173, 0.3137, 0.9521], ["Hf", 0.59, 0.199, 0.0538], ["Hf", 0.6779, 0.1564, 0.3416], ["O", 0.9066, 0.9204, 0.6715], ["O", 0.0292, 0.938, 0.3514], ["La", 0.3601, 0.0018, 0.1591], ["Hf", 0.8265, 0.5895, 0.7064], ["Hf", 0.3578, 0.6391, 0.3942], ["Hf", 0.027, 0.9669, 0.1614], ["O", 0.8929, 0.8407, 0.1323], ["Hf", 0.3774, 0.4171, 0.0991], ["O", 0.3658, 0.4625, 0.3123], ["O", 0.8348, 0.7854, 0.4191], ["O", 0.1753, 0.0983, 0.2238], ["La", 0.907, 0.3048, 0.5703], ["O", 0.8081, 0.0247, 0.2921], ["La", 0.2271, 0.7438, 0.9266], ["O", 0.2811, 0.2473, 0.4457], ["O", 0.5541, 0.5168, 0.1353], ["O", 0.2905, 0.9928, 0.457], ["O", 0.8311, 0.5423, 0.2773], ["Hf", 0.0557, 0.043, 0.7313], ["Hf", 0.674, 0.4625, 0.2742], ["O", 0.1984, 0.9192, 0.7338], ["O", 0.023, 0.0829, 0.5456], ["O", 0.5334, 0.1359, 0.459], ["O", 0.6346, 0.5746, 0.8188], ["O", 0.4194, 0.7587, 0.7696], ["O", 0.2254, 0.7484, 0.5209], ["O", 0.4493, 0.999, 0.6986]]}, "run_times": ["r²SCAN and HSE06 on the channel's crystal in our DFT code (4 atoms): 11 s on 16 vCPUs (Intel Xeon).", "melt, quench and vibrations of the glass with PET-MAD, 6 runs (87 atoms): 775 to 842 s each on 4 vCPUs (Intel Xeon).", "r²SCAN relaxation of the glass in our DFT code, 6 runs (87 atoms): 113 to 552 s each on 16 vCPUs (AMD EPYC, Intel Xeon).", "levels of the glass in our DFT code, once with HSE06 and twice with dielectric-dependent PBE0, 6 runs (87 atoms): 281 to 565 s each on 16 vCPUs (AMD EPYC).", "melt and quench of the insulator on the channel with PET-MAD, 10 runs (293 atoms): 813 to 1,729 s each on 16 vCPUs (AMD EPYC, Intel Xeon).", "r²SCAN relaxation of the stack in our DFT code, 10 runs (383 atoms): 530 to 1,262 s each on 16 vCPUs (AMD EPYC, Intel Xeon)."]}